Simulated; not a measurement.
{"formula": "YCrB4", "space_group": "Pbam", "property": "core-level shift in X-ray photoemission", "of": {"line": "Y 3d", "reference": "yttrium, in space group 194"}, "method": {"name": "r²SCAN without spin–orbit coupling, with a core electron lifted to the Fermi level on one atom in a supercell of 96 atoms, and the valence electrons relaxed (ΔSCF). Our own script subtracts the reference crystal's result", "program": "VASP 6.6.1", "known_error": "Our only tests on magnets were ten lines of Fe, Co, Ni, NiO, Co₃Sn₂S₂, CuBi₂O₄ and VN (to which r²SCAN gives moments), of which divalent Cu's lay 1.5 eV below the measured one, and the others from 0.7 below to 0.4 above, while in ionic oxides without moments most lines were about 1 eV too high."}, "notes": ["A positive shift is a higher binding energy than the reference's. The initial-state part is from the level's depth in the ground state, and the screening part is positive where the hole is screened less well than in the reference. Satellites, vibrations and surfaces are left out.", "The level's depth is from the crystal's own cell, and the screening part from two runs of the supercell with the same settings, with the hole and without. There the hole's atom is a species of its own, and the others may have softer PAW files.", "The reference was calculated at its measured structure.", "The remaining notes are on the crystal's structure and ground state.", "r²SCAN can give a metal moments that are too large, or that the real one lacks, and can choose the wrong order."], "values": {"binding_energy_from_the_fermi_level_eV": 155.31, "binding_energy_shift_eV": -0.49, "initial_state_part_eV": -1.3, "screening_part_eV": 0.81, "counted_from": "the Fermi level", "reference_counted_from": "the Fermi level"}, "structure": {"cell": {"a": 5.942, "b": 11.49, "c": 3.458}, "sites": [["Y", "4g", 0.1238, 0.1513, 0], ["Cr", "4g", 0.1262, 0.4173, 0], ["B", "4h", 0.0251, 0.691, 0.5], ["B", "4h", 0.113, 0.5465, 0.5], ["B", "4h", 0.1378, 0.9678, 0.5], ["B", "4h", 0.2179, 0.8155, 0.5]], "relaxed_in": "r²SCAN", "starting_structure": "a measured one from the Crystallography Open Database"}, "ground_state": {"method": "r²SCAN", "program": "our DFT code", "energy_above_hull_meV_per_atom": 0, "magnetic_order": "antiferromagnetic"}, "notes_on_the_results": {"notes": ["The spins were started in the crystal's antiferromagnetic order. The reference, yttrium, is calculated with no moments allowed, so any shift includes what the moments themselves do."]}, "run_times": {"this_property": ["VASP, r²SCAN ground state with its core levels, 2 runs: 54 s (2 atoms, 3,888 k-points) and 11 min (24 atoms, 360 k-points, spin-polarised) on 16 vCPUs (Intel Xeon).", "VASP, r²SCAN ΔSCF core-level binding energy from a ground state and a core-hole run, 2 runs: 9.4 min (36 atoms, 3×3×3 k-mesh) and 1.9 h (96 atoms, 32 k-points, spin-polarised) on 16 vCPUs (AMD EPYC).", "Together these used 36 vCPU-hours.", "Its runs, timed or not, include those on its reference."]}}